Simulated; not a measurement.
{"material": "amorphous SiO₂/largely crystalline HfO₂ with an oxide layer of 75% B and 25% Ga", "family": "dipole layers between amorphous silica and largely crystalline hafnia", "design": {"dopant": "B", "codopant": "Ga", "share": 25}, "added_cations_1e14_per_cm2": {"B": 5.44, "Ga": 1.81}, "method": "Learned potentials made this structure. NEP89 quenched the two films, and PET-MAD relaxed them, and then, with every mass set to 25 u, melted the middle of the stack at 5000 K, held it at 3200 K for 4.5 ps, cooled it to 1400 K in 9 ps and then to 100 K, and relaxed it. r²SCAN at 500 eV (PAW, Γ point, dipole correction) then relaxed it for up to 12 steps, towards 0.12 eV/Å. Atoms tagged 0 stayed where the potentials put them, and those tagged 2 moved as one body. The undoped stacks' and crystalline oxides' values were calculated beforehand in the DFT code, with the same PAW files. A threshold shift is the vacuum step of a blank, which is the same stack with a layer of HfO₂, less this stack's.", "check_against_measurements": "This method missed its check: for six elements, differences between mean shifts were 0.32 V off, where 0.25 was allowed and predicting no change gives 0.44. That supports a large change's direction, and not its size. The other quantities are unchecked. No measured shift was compared for B. No measured shift was compared for Ga.", "limits": "There is no silicon channel, gate metal or fixed charge, and the layer was put at the interface by hand. The potentials have no explicit long-range electrostatics. PET-MAD's energies favour large dipoles more than r²SCAN's do, so it probably exaggerates differences between layers. The slab's free faces can set its gap. The melt's height is fixed by an assumed volume for each oxide, which the added thickness mostly repeats.", "note": "This is one small glass. Its step scatters from glass to glass by 0.6 to 1.2 V, depending on the layer, so only the mean of many is a prediction. A state's shares are as the DFT code divides it among the atoms, and another division would give other shares.", "zero_of_the_shifts": "The blank only adds HfO₂ to HfO₂, which should shift nothing, yet its vacuum step lies 0.26 ± 0.05 V from that of the stack with no layer, for an unknown cause. So the zero of these shifts is unsure by about that much, and those from the blank were mostly more negative than the measured ones.", "threshold_shift_of_all_cells_V": {"mean": 0.026, "standard_error": 0.08, "cells": 128, "mean_from_the_stack_with_no_layer": 0.29}, "r2SCAN": {"vacuum_step_hafnia_less_silica_eV": -2.654, "slab_gap_eV": 3.646, "highest_filled_state_shares": {"O": 0.96, "Si": 0.04, "Hf": 0.0, "B": 0.0, "Ga": 0.0}, "lowest_empty_state_shares": {"O": 0.39, "Si": 0.0, "Hf": 0.6, "B": 0.0, "Ga": 0.0}, "threshold_shift_V": 1.552, "largest_force_left_eV_per_angstrom": 0.448, "dopants": {"B": {"effective_coordination_number": 2.93, "oxygen_bond_angstrom": 1.376, "share_of_its_oxygens_on_Si": 0.29, "share_of_its_oxygens_on_Hf": 0.59}, "Ga": {"effective_coordination_number": 3.78, "oxygen_bond_angstrom": 1.854, "share_of_its_oxygens_on_Si": 0.57, "share_of_its_oxygens_on_Hf": 0.29}}, "Si_O_Si_bridges": 43, "oxygens_on_one_Si": 10, "O_O_bonds": 0}, "structure_from_the_learned_potentials": {"cell_angstrom": [10.5, 10.5, 29.0], "elements": "O Si O Si O O Si Si O Si O Si O O O O Si O O O O Si Si O O O Si O O O O O Si O O O O Si O O O O Si O O Si Si Si O O O Si O O Si O O O O O O Si Si O O O O O Si Si Si Si O O O O O Hf O Hf O Hf O O O O Hf O O O Hf O O O Hf Hf O O O O O Hf O O O Hf O O O O O Hf Hf Hf Hf Hf Hf O O Hf O O O O Hf Hf O Hf O O Hf O Hf O O O O Hf Hf Hf O O O O B O O O B O O O B Ga O O O O B B O B O Ga", "tags": "11000111100000111010100001100110101010001001010000001100100111111111110012121112111122121221121111122122122212211212212221221212222211112212121111111111111111111111", "positions_angstrom": [[4.863, 10.359, 15.162], [6.934, 3.239, 14.522], [5.775, 4.204, 5.732], [0.482, 7.724, 6.375], [7.397, 4.171, 7.742], [3.034, 3.375, 9.985], [5.469, 9.69, 10.859], [6.738, 0.728, 13.108], [7.152, 4.214, 13.243], [7.151, 4.893, 6.295], [1.87, 5.605, 8.61], [2.647, 4.184, 8.621], [4.549, 8.046, 6.633], [10.038, 4.964, 7.607], [6.99, 2.377, 9.818], [6.441, 5.68, 11.102], [6.224, 6.89, 10.065], [0.224, 9.252, 5.831], [7.669, 7.615, 9.81], [6.677, 8.81, 7.746], [6.094, 3.908, 15.702], [1.114, 0.074, 6.283], [10.056, 5.0, 5.975], [2.691, 8.866, 8.536], [0.391, 0.531, 7.652], [0.641, 3.168, 10.387], [1.99, 2.291, 10.658], [0.072, 7.45, 7.951], [1.223, 1.496, 5.502], [10.215, 5.654, 10.113], [3.331, 9.727, 13.517], [8.544, 4.627, 5.471], [2.668, 9.827, 9.932], [0.797, 4.043, 5.495], [3.063, 1.315, 14.739], [3.434, 2.932, 5.786], [6.822, 10.108, 10.068], [5.918, 7.465, 7.264], [4.088, 4.281, 7.885], [10.306, 6.548, 5.493], [2.807, 7.094, 13.01], [8.363, 1.619, 7.837], [0.286, 5.98, 8.631], [8.766, 3.548, 11.088], [2.669, 10.062, 6.337], [6.567, 5.632, 12.732], [9.507, 0.617, 8.459], [7.537, 9.067, 9.092], [5.611, 6.534, 8.556], [2.092, 7.518, 6.323], [8.942, 9.605, 8.564], [4.738, 3.371, 6.689], [7.922, 1.255, 12.141], [9.452, 1.166, 10.011], [7.131, 2.637, 8.226], [1.788, 3.089, 7.748], [7.639, 6.705, 13.326], [5.706, 2.26, 7.459], [6.842, 6.506, 6.327], [5.097, 5.88, 13.312], [1.926, 0.794, 9.922], [8.288, 2.041, 10.759], [3.58, 5.935, 13.872], [5.342, 8.057, 10.835], [2.253, 2.078, 12.203], [4.212, 10.275, 10.086], [5.618, 10.43, 12.27], [2.167, 8.976, 11.262], [2.321, 8.646, 12.881], [10.196, 4.298, 11.042], [1.808, 2.898, 6.111], [3.081, 8.616, 6.971], [0.042, 4.677, 12.56], [2.004, 9.06, 23.525], [9.098, 2.974, 19.749], [5.505, 9.058, 23.521], [7.148, 10.22, 14.322], [0.406, 6.884, 19.442], [8.998, 5.706, 19.886], [3.755, 2.661, 23.087], [4.176, 2.559, 17.5], [3.832, 1.692, 19.202], [8.657, 7.78, 15.147], [4.01, 7.813, 17.404], [3.758, 4.13, 21.696], [7.257, 4.129, 21.705], [5.582, 3.902, 17.615], [2.013, 6.618, 23.47], [7.59, 8.177, 18.34], [0.254, 4.133, 21.709], [7.254, 2.656, 23.092], [6.114, 1.998, 13.891], [5.908, 0.215, 19.489], [9.004, 6.616, 23.477], [3.731, 6.623, 19.331], [0.518, 1.986, 19.352], [3.725, 10.376, 18.052], [5.34, 7.927, 19.589], [1.928, 5.605, 19.82], [2.008, 3.809, 23.517], [7.259, 1.404, 21.506], [5.482, 9.271, 18.09], [3.763, 6.659, 21.511], [0.247, 1.407, 21.511], [2.21, 2.836, 19.497], [5.507, 5.248, 21.993], [0.252, 9.379, 21.711], [7.258, 6.657, 21.514], [4.158, 5.535, 17.528], [3.753, 9.379, 21.704], [9.003, 3.808, 23.525], [8.92, 4.356, 18.229], [10.107, 1.725, 16.007], [3.756, 7.91, 23.098], [1.833, 9.686, 18.033], [0.254, 7.912, 23.105], [9.005, 5.249, 22.001], [1.833, 0.258, 19.819], [5.506, 1.365, 23.457], [7.255, 7.909, 23.101], [3.754, 1.404, 21.505], [8.995, 0.303, 19.777], [7.257, 9.376, 21.707], [5.506, 6.615, 23.471], [9.118, 8.243, 16.939], [0.253, 2.661, 23.095], [7.489, 2.858, 17.76], [5.506, 10.492, 21.988], [0.257, 6.66, 21.519], [9.003, 9.06, 23.529], [2.003, 10.496, 21.994], [5.502, 3.807, 23.518], [7.026, 6.652, 19.457], [2.091, 8.001, 19.155], [10.341, 3.168, 17.513], [10.216, 8.935, 18.835], [2.003, 1.369, 23.462], [9.003, 10.496, 21.995], [7.317, 1.793, 19.456], [2.008, 5.249, 21.995], [9.968, 6.459, 17.709], [9.001, 1.366, 23.468], [0.749, 8.848, 16.297], [5.384, 5.432, 19.873], [6.162, 9.956, 15.252], [8.51, 2.774, 14.93], [0.001, 0.124, 14.956], [2.922, 4.491, 13.949], [0.605, 9.408, 14.988], [9.059, 5.505, 14.936], [3.728, 6.595, 15.376], [8.926, 10.331, 17.437], [8.469, 6.632, 14.429], [2.345, 2.762, 13.868], [0.992, 8.771, 13.841], [6.528, 9.342, 16.407], [0.797, 0.893, 17.596], [5.593, 2.791, 19.577], [3.988, 6.634, 16.671], [9.348, 10.039, 18.702], [7.178, 5.394, 17.92], [3.731, 0.192, 14.423], [0.616, 2.922, 14.752], [9.794, 4.1, 14.081]]}, "structure_after_r2SCAN": {"cell_angstrom": [10.5, 10.5, 29.0], "elements": "O Si O Si O O Si Si O Si O Si O O O O Si O O O O Si Si O O O Si O O O O O Si O O O O Si O O O O Si O O Si Si Si O O O Si O O Si O O O O O O Si Si O O O O O Si Si Si Si O O O O O Hf O Hf O Hf O O O O Hf O O O Hf O O O Hf Hf O O O O O Hf O O O Hf O O O O O Hf Hf Hf Hf Hf Hf O O Hf O O O O Hf Hf O Hf O O Hf O Hf O O O O Hf Hf Hf O O O O B O O O B O O O B Ga O O O O B B O B O Ga", "tags": "11000111100000111010100001100110101010001001010000001100100111111111110012121112111122121221121111122122122212211212212221221212222211112212121111111111111111111111", "positions_angstrom": [[4.961, 10.181, 15.272], [6.817, 3.235, 14.379], [5.775, 4.204, 5.732], [0.482, 7.724, 6.375], [7.397, 4.171, 7.742], [3.047, 3.4, 9.992], [5.429, 9.783, 10.736], [6.672, 0.718, 12.984], [6.881, 4.096, 13.019], [7.151, 4.893, 6.295], [1.87, 5.605, 8.61], [2.647, 4.184, 8.621], [4.549, 8.046, 6.633], [10.038, 4.964, 7.607], [7.009, 2.422, 9.822], [6.29, 5.716, 11.061], [6.163, 6.946, 10.05], [0.224, 9.252, 5.831], [7.634, 7.634, 9.845], [6.677, 8.81, 7.746], [5.937, 4.02, 15.456], [1.114, 0.074, 6.283], [10.056, 5.0, 5.975], [2.691, 8.866, 8.536], [0.391, 0.531, 7.652], [0.677, 3.212, 10.512], [2.023, 2.304, 10.653], [0.072, 7.45, 7.951], [1.223, 1.496, 5.502], [10.206, 5.674, 10.109], [3.462, 9.478, 13.598], [8.544, 4.627, 5.471], [2.697, 9.915, 9.832], [0.797, 4.043, 5.495], [3.142, 1.164, 14.673], [3.434, 2.932, 5.786], [6.839, 10.149, 10.037], [5.918, 7.465, 7.264], [4.088, 4.281, 7.885], [10.306, 6.548, 5.493], [2.679, 7.018, 12.697], [8.363, 1.619, 7.837], [0.286, 5.98, 8.631], [8.8, 3.559, 11.146], [2.669, 10.062, 6.337], [6.42, 5.598, 12.67], [9.507, 0.617, 8.459], [7.537, 9.067, 9.092], [5.611, 6.534, 8.556], [2.092, 7.518, 6.323], [8.942, 9.605, 8.564], [4.738, 3.371, 6.689], [7.884, 1.275, 12.102], [9.469, 1.194, 10.006], [7.131, 2.637, 8.226], [1.788, 3.089, 7.748], [7.573, 6.559, 13.286], [5.706, 2.26, 7.459], [6.842, 6.506, 6.327], [5.008, 5.985, 13.318], [1.921, 0.858, 9.847], [8.308, 2.074, 10.746], [3.432, 5.946, 13.682], [5.284, 8.152, 10.77], [2.367, 1.982, 12.172], [4.242, 10.388, 9.88], [5.473, 10.56, 12.142], [2.285, 9.111, 11.2], [2.353, 8.616, 12.749], [10.203, 4.36, 11.081], [1.808, 2.898, 6.111], [3.081, 8.616, 6.971], [-0.017, 4.853, 12.586], [1.844, 9.414, 23.158], [8.957, 3.317, 19.379], [5.344, 9.412, 23.154], [7.103, 10.039, 14.037], [0.239, 7.241, 19.108], [8.858, 5.997, 19.518], [3.595, 3.014, 22.72], [3.819, 3.13, 17.21], [3.521, 2.127, 18.84], [8.86, 7.726, 14.845], [3.515, 8.232, 17.006], [3.597, 4.484, 21.329], [7.097, 4.483, 21.338], [5.416, 4.268, 17.35], [1.853, 6.971, 23.103], [7.886, 8.51, 18.301], [0.094, 4.487, 21.342], [7.094, 3.01, 22.725], [6.071, 1.865, 13.95], [6.031, 0.488, 18.799], [8.844, 6.97, 23.11], [3.562, 6.999, 18.991], [0.294, 2.278, 18.981], [3.589, 10.803, 17.733], [5.222, 8.293, 18.968], [1.778, 5.964, 19.447], [1.848, 4.162, 23.15], [7.098, 1.758, 21.139], [5.274, 9.676, 17.536], [3.603, 7.012, 21.144], [0.087, 1.761, 21.144], [1.918, 3.238, 19.219], [5.347, 5.601, 21.626], [0.092, 9.732, 21.344], [7.097, 7.01, 21.148], [4.08, 6.002, 17.213], [3.593, 9.732, 21.338], [8.842, 4.161, 23.158], [8.812, 4.72, 17.765], [9.945, 1.711, 15.772], [3.596, 8.263, 22.731], [1.762, 9.909, 17.704], [0.094, 8.266, 22.738], [8.844, 5.602, 21.634], [1.737, 0.632, 19.481], [5.346, 1.718, 23.09], [7.095, 8.262, 22.734], [3.593, 1.757, 21.138], [8.889, 0.615, 19.407], [7.097, 9.73, 21.34], [5.346, 6.968, 23.104], [9.038, 8.509, 16.58], [0.093, 3.014, 22.728], [7.308, 3.263, 17.448], [5.346, 10.846, 21.621], [0.097, 7.013, 21.152], [8.842, 9.413, 23.162], [1.843, 10.849, 21.627], [5.342, 4.16, 23.151], [6.926, 7.021, 19.074], [1.959, 8.386, 19.02], [10.111, 3.331, 17.148], [10.199, 9.298, 18.452], [1.843, 1.722, 23.095], [8.843, 10.85, 21.628], [7.192, 2.146, 19.079], [1.848, 5.603, 21.628], [9.911, 6.714, 17.364], [8.841, 1.719, 23.101], [0.677, 9.037, 16.023], [5.225, 5.788, 19.526], [6.273, 9.713, 15.048], [8.407, 2.79, 14.732], [-0.23, 0.144, 14.607], [2.897, 4.45, 13.816], [0.512, 9.513, 14.688], [8.865, 5.365, 14.997], [3.305, 6.797, 15.089], [8.823, 10.665, 17.068], [8.441, 6.528, 14.348], [2.381, 2.68, 13.825], [0.99, 8.866, 13.596], [6.73, 9.032, 16.142], [0.755, 1.132, 17.255], [5.39, 3.058, 19.21], [3.641, 7.003, 16.343], [9.208, 10.3, 18.352], [7.046, 5.797, 17.52], [3.781, 0.02, 14.424], [0.622, 2.866, 14.58], [9.808, 4.112, 14.053]]}, "run_times": ["melt and quench of 2 cells with the learned potential PET-MAD, 64 runs (164 atoms): 2,203 to 5,410 s each on 4 vCPUs (AMD EPYC, Intel Xeon).", "r²SCAN relaxation, 128 runs (164 atoms): 99 to 746 s each on 16 vCPUs (AMD EPYC, Intel Xeon).", "HSE06 single point, 4 runs (164 atoms): 382 to 985 s each on 16 vCPUs (AMD EPYC, Intel Xeon)."]}